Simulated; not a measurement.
{"formula": "NaBa2CeF8", "space_group": "I-4m2", "property": "band gap", "method": {"name": "HSE06, without phonons or spin–orbit coupling", "program": "dft", "known_error": "We have no test on such magnets, and in our tests on 44 magnetic insulators of 3d metals HSE06 missed the measured gap by 0.7 eV on average."}, "notes": ["The remaining notes are on the crystal's structure and ground state.", "r²SCAN+U can choose the wrong magnetic order, or give one to a crystal that really has none."], "caution": "The crystal's structure or ground state is in some doubt; see the notes after the results.", "structure": {"cell": {"a": 5.958, "c": 11.833}, "sites": [["Na", "2a", 0, 0, 0], ["Ba", "2b", 0, 0, 0.5], ["Ba", "2c", 0, 0.5, 0.25], ["Ce", "2d", 0, 0.5, 0.75], ["F", "16j", 0.2301, 0.262, 0.8693]], "relaxed_in": "r²SCAN+U (U = 1 eV on Ce)", "starting_structure": "a calculated one from the Alexandria database"}, "values": {"band_gap_eV": 4.7, "gap_type": "direct", "valence_top_at": "Γ", "conduction_bottom_at": "Γ", "least_direct_gap_eV": 4.7, "sizes_of_the_largest_moments_within_atomic_spheres_μB": {"Ce": 0.95}}, "ground_state": {"method": "r²SCAN+U", "program": "dft", "energy_above_hull_meV_per_atom": 48, "band_gap_eV": 2.04, "magnetic_order": "ferromagnetic", "kind_of_order_is_decided_in_this_method": false}, "notes_on_the_results": {"notes": ["Both edges belong to the majority spin.", "The remaining notes are on the crystal's structure and ground state.", "The magnetic order is undecided, since the lowest states are too close to rank with confidence.", "An order of the f orbitals strains the crystal by up to 0.4% and shifts atoms by up to 0.04 Å, which is averaged out in the structure that is given."]}, "run_times": {"this_property": ["HSE06 single point with band energies (12 atoms, 32 k-points, bands at 4 k-points, spin-polarised): 8.0 min on 16 vCPUs (Intel Xeon)."]}}